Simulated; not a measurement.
{"fragment": "(CH3)3CNH2", "formula": "C4H11N", "covered_by": "NH*, 8 in the cell, or 7.9 a nm²", "face": "Rh(111)", "about": "Part of a network of reactions for the thermal atomic layer deposition of Rh on itself. The slab was cut from the crystal at rev-vdW-DF2's lattice (a = 3.811 Å), and is 6.6 Å thick, with its lowest 50% of atoms held. In rev-vdW-DF2's tests of this slab with Cl, CO and an adatom, a finer k-mesh than the energies' moved an energy of adsorption by up to 0.01 eV (0.6%), a wider cell (where the site was the same) by 0.04 eV (2.1%), and more held layers by 0.06 eV (3.0%), where the percentages are of those energies' mean size. The clean slab has no moment in rev-vdW-DF2, but r²SCAN+rVV10 has a magnetic state that is 3 meV an atom lower, which isn't used.", "method": "Plane-wave PAW DFT in our DFT code. rev-vdW-DF2 made the structures and vibrations, from starts that learned potentials proposed, and r²SCAN+rVV10, optB88-vdW and RPBE are single points on those structures. optB88-vdW is close kin to rev-vdW-DF2, so their agreement shows little. RPBE has no dispersion, so it binds large fragments too weakly, to the slab and to each other. A star marks what is adsorbed. Energies are electronic, with no zero-point energy unless they say so. PET-MAD ran with D3 dispersion. The slab is Rh64, with its lowest 32 atoms held, in a cell of 1.01 nm² by 27.5 Å, with a dipole correction. Its k-mesh is 2×2 shifted for structures and 3×3 shifted for energies, which are extrapolated from a Gaussian smearing of 0.2 eV. Each energy had a search for lower electronic states. rev-vdW-DF2's also tested for a magnet, and the other methods have spin only where it found one. In a bond or a structure the slab's atoms are marked (s) and the layer's (l), and z is from the slab's highest atom under the layer alone. Atoms count as bonded within 1.22 times the sum of their covalent radii plus 0.1 Å, and hollows of different stacking aren't told apart. Wavenumbers are with the slab held still, so by the reduced mass the stretch of a bond to one of its atoms is too low, by up to about half where that atom is much the lighter. The layer is held still too, so the stretch of a heavy atom's bond to one of its light atoms can be several times too low. The layer's copies are spectators, and whatever the equation names is added to them. Every structure has that same count, which stay whole on the slab but are arranged anew, and its energy is taken against the layer alone, as its own search arranged it, which needn't be the lowest way. What is added can squeeze the spectators into the rest of a small cell, which can cost more than on a wide face at this coverage. Only a metal atom that is added, bare or in a complex, may bond to spectators, and not if one of its ligands is their like. Any other bond to one counts as another species, and so as another step. Whether such a layer would form, or last at a process's temperature, isn't tested here.", "the_layer_alone_in_rev-vdW-DF2": {"copies_by_their_bonds": {"N to 3 Rh": 8}}, "known_errors": ["Against 9 binding energies of H, O and small molecules on Ru, Rh and Ir, derived from measurements, the mean absolute error was 0.33 eV (29% of the mean size) in rev-vdW-DF2, 0.49 (43%) in r²SCAN+rVV10, 0.33 (29%) in optB88-vdW and 0.29 (25%) in RPBE. In rev-vdW-DF2, all of them were too strong. RPBE's error is mostly that of NH₃ and two alkanes, which it binds too weakly or not at all. In rev-vdW-DF2, 7 differences between them of over 0.2 eV (0.61 on average) were 25% off, and 100% had the right sign. So rev-vdW-DF2 missed our pass mark (0.2 eV and 25%, with differences under 50% off and 85% right in sign). Trends between faces are barely tested. No measured case had a halogen, a precursor or a large ligand, or was on Mo or a compound.", "That check is of clean faces. Among spectators only two values were checked, water's binding among O on Ru and CO's barrier to burning among O on Rh (with 0.44 of a layer, against the measured 0.5), and the mean absolute error was 0.18 eV (20% of the mean size) in rev-vdW-DF2, 0.33 (37%) in r²SCAN+rVV10, 0.18 (21%) in optB88-vdW and 0.27 (30%) in RPBE. These are too few for a pass.", "A lower arrangement may exist. A fragment that is no step's reactant has seldom had such a start.", "Of 161 random states and tops on covered faces, a search twice as long from another seed found one lower by over 0.1 eV for 29 (18%), by 1.12 eV at most, and only a higher one for 25. It found one for 1 of the 2 that had none.", "In 14 random cases with no spin in the narrower cells, VASP's r²SCAN+rVV10 gave the saddles' heights over their two ends within 0.008 eV of this program's on average (1.0% of their mean size), and 0.04 eV at worst."], "search": "The learned potential PET-MAD relaxed 72 starts, and then 32 changes to the lowest. Some were set aside, as two spectators came within bonding distance (2 starts). Another learned potential relaxed the lowest again. DFT relaxed 5 of the proposed structures.", "reaction": "(CH3)3CNH2(g) → (CH3)3CNH2*", "its_energy_eV": {"covered": {"rev-vdW-DF2": -0.56, "r²SCAN+rVV10": -0.65, "optB88-vdW": -0.68, "RPBE": 0.13, "range": "0.81 eV, 160% of their mean size (0.12 eV without RPBE)", "signs": "differ, but only by RPBE's"}, "clean": {"rev-vdW-DF2": -1.44, "r²SCAN+rVV10": -1.67, "optB88-vdW": -1.51, "RPBE": -0.32}}, "rise_from_the_clean_face_eV": {"rev-vdW-DF2": 0.88, "r²SCAN+rVV10": 1.02, "optB88-vdW": 0.83, "RPBE": 0.44, "range": "0.58 eV, 73% of their mean size (0.19 eV without RPBE)", "signs": "agree"}, "in_rev-vdW-DF2": {"bonded": "it lies clear of the slab", "bonded_on_the_clean_face": "N to 1 Rh", "bonds_to_the_slab_Å": "none, and the nearest contact is 3.13 Å", "own_bonds_Å": {"C1–C5": 1.53, "C5–C6": 1.54, "C5–C10": 1.53, "C5–N14": 1.48}, "bader_charge_e": 0.02, "bader_charges_e": {"C1": 0.01, "C5": 0.36, "C6": 0.02, "C10": 0.01, "N14": -0.96}, "work_function_eV": {"the_layer_alone": 2.96, "with_it": 2.5}, "wavenumbers_cm-1": "47 53 67 76 90 116 244 292 302 311 344 365 417 450 455 734 853 898 910 922 936 983 1025 1093 1200 1225 1303 1347 1354 1379 1427 1429 1436 1448 1457 1464 1591 2913 2917 2927 2978 2980 2994 2994 2996 3001 3346 3431", "to_the_nearest_spectators_Å": ["N14–H(l) 1.95", "H11–H(l) 2.41", "H11–H(l) 2.58"], "structure_Å": "C1 0.00 0.00 3.87; H2 1.00 0.26 4.26; H3 0.07 -0.11 2.78; H4 -0.67 0.84 4.10; C5 -0.51 -1.29 4.52; C6 -0.60 -1.12 6.05; H7 0.38 -0.87 6.47; H8 -1.30 -0.31 6.32; H9 -0.95 -2.05 6.52; C10 -1.88 -1.67 3.95; H11 -1.85 -1.77 2.86; H12 -2.63 -0.90 4.21; H13 -2.23 -2.62 4.38; N14 0.43 -2.37 4.14; H15 0.14 -3.26 4.56; H16 1.37 -2.16 4.50; H(l) 0.44 -2.43 2.19; H(l) -2.36 0.49 2.19; H(l) -2.33 -4.22 2.19"}, "notes": ["(CH3)3CNH2* is bound differently on the clean face (N to 1 Rh), so the two faces' values are of unlike states."], "run_times": ["a search for a fragment's layers with the learned potential PET-MAD (104 atoms): 1,187 s on 16 vCPUs (AMD EPYC).", "anneals by molecular dynamics, and relaxations with a learned potential, and not DFT (80 atoms): 91 s on one shared H100.", "relaxations with a learned potential, and not DFT, 2 runs (80 to 96 atoms): 1 s each on one shared H100.", "rev-vdW-DF2 relaxation of a slab in our DFT code, 9 runs (80 to 96 atoms): 41 to 302 s each on 16 vCPUs (AMD EPYC, Intel Xeon).", "rev-vdW-DF2 single point on a slab in our DFT code, with a search for lower electronic states, 4 runs (80 to 96 atoms): 89 to 386 s each on 16 vCPUs (AMD EPYC, Intel Xeon).", "a search for a fragment's poses with the learned potential PET-MAD (80 atoms): 501 s on 16 vCPUs (AMD EPYC).", "a search for a fragment's poses among spectators with the learned potential PET-MAD (96 atoms): 425 s on 16 vCPUs (Intel Xeon).", "r²SCAN+rVV10 single point on a slab in our DFT code, with a search for lower electronic states, 2 runs (80 to 96 atoms): 201 to 324 s each on 16 vCPUs (AMD EPYC, Intel Xeon).", "optB88-vdW single point on a slab in our DFT code, with a search for lower electronic states, 2 runs (80 to 96 atoms): 60 to 100 s each on 16 vCPUs (AMD EPYC, Intel Xeon).", "RPBE single point on a slab in our DFT code, with a search for lower electronic states, 2 runs (80 to 96 atoms): 52 to 54 s each on 16 vCPUs (AMD EPYC, Intel Xeon).", "rev-vdW-DF2 force constants of an adsorbate by finite differences in our DFT code, 3 runs (96 atoms): 674 to 1,039 s each on 16 vCPUs (AMD EPYC, Intel Xeon)."]}